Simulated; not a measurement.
{"formula": "HgCd3Te4", "space_group": "P-43m", "property": "point defect", "of": {"defect": "Gd on Hg's site"}, "method": {"name": "HSE06 supercell at one k-point, with the atoms held where r²SCAN+rVV10 left them after a search in PBEsol, and corrected for its size, with the 4f electrons of Gd held in the core, as many as Gd³⁺ has", "program": "VASP 6.6.1, with our DFT code for the band gap and the permittivities, and pydefect 0.10.1 for the correction", "known_error": "This sort of defect wasn't checked systematically, but donors' levels deeper than 0.1 eV were 0.3 eV from measured ones on average, and anion vacancies' 0.5 eV; any level at which the 4f shell of Gd gains or loses an electron is missing, and so is any charge that needs one."}, "notes": ["Charges from +1 to −1 were calculated, in a supercell of 48 atoms whose images lie 11.3 Å apart. There, at one mean-value k-point, away from Γ, VASP relaxed seven defect structures with PBEsol, and then, with r²SCAN+rVV10, the best at each charge that the defect held. A relaxation stops, often at its first step in the second functional, once it is predicted to gain under 4 meV more in the first or 8 meV in the second, and that gain is counted. One that runs out of steps may have up to 50 meV left. The size correction (after Kumagai and Oba) uses a static permittivity of 13.2.", "The 4f electrons of Gd are held in the core, so any band edge, level or trapping that they would bring is left out.", "A DX centre isn't ruled out, since the search has missed that deep state of charge −1 in other such donors. Only the nearest neighbours are listed, so longer bonds may be left out.", "A shallow level's depth isn't the hybrid's own, since the model takes its mass and permittivity from the study in r²SCAN.", "The remaining notes are on the crystal's structure and ground state.", "The ground state's two gaps alone don't show whether spin–orbit coupling has inverted the bands.", "Without spin–orbit coupling, a narrow gap in r²SCAN+rVV10 of a compound of Sb, Te, Hg or Tl can be too wide as well as too narrow.", "With spin–orbit coupling a gap in r²SCAN+rVV10 is usually too narrow, unless the bands are inverted, so it needn't be nearer the real one than the gap without."], "caution": "Some of these results are doubtful; see the notes after them.", "values": {"host_band_gap_eV": 1.12, "stable_charges": [1, 0], "transition_levels": [{"charges": "+1/0", "above_valence_band_eV": 1.12, "below_conduction_band_eV": 0.0, "kind": "shallow donor"}]}, "structure": {"cell": {"a": 6.519}, "sites": [["Hg", "1a", 0, 0, 0], ["Cd", "3c", 0, 0.5, 0.5], ["Te", "4e", 0.2506, 0.2506, 0.2506]], "relaxed_in": "r²SCAN+rVV10", "starting_structure": "an ordered model of a disordered alloy, made by putting other elements into a structure from the Materials Project or the Crystallography Open Database and relaxing it with the learned potential PET-OMat"}, "ground_state": {"method": "r²SCAN+rVV10", "program": "our DFT code", "energy_above_hull_meV_per_atom": 4, "magnetic_order": "none"}, "notes_on_the_results": {"notes": ["VASP then ran HSE06 on two of the defect's structures and on the perfect cell, with the atoms held. Those are the states that were stable in r²SCAN or might become so, and the hybrid hasn't tested any other charge. The valence-band top is the perfect cell's highest level, moved by r²SCAN's step from its k-point to the true top, and the gap of 1.1 eV is HSE06's by our DFT code. These values leave out spin–orbit coupling, which narrows the ground state's gap by 0.26 eV.", "As the Fermi level rises through the gap, the defect's charge goes from +1 to 0. (+1/0) is shallow: no deeper state of its electron was found, and a hydrogen-like model with a calculated band mass of 0.085 free-electron masses binds it by under 0.01 eV. No negative state was found to be stable in the gap.", "Counting from the valence-band top, the study from r²SCAN+rVV10's energies, in the same gap, has (+1/0) shallow, under 0.01 eV from the conduction-band bottom by a hydrogen-like model.", "At a charge of +1, it has 4 Te at 2.96 Å, where Hg had 4 Te at 2.83 Å.", "In HSE06 some of the charge is in a band at a charge of 0, so that state is left out.", "These further numbers aren't settled. A state at a charge of 0 isn't counted, since some of the charge is in a band. If it is counted, then by HSE06's own states, at +1 and 0, (+1/0) lies 1.01 eV inside the conduction band. The energy of so spread an electron depends on the cell. At its one k-point, the perfect crystal's lowest empty level lies 1.17 eV above the conduction-band bottom, and the electron gains up to 0.08 eV by exchange with itself.", "Another form of this crystal is 1 meV per atom lower, so this one may be unstable to a distortion that this supercell can't hold."]}, "run_times": {"this_property": ["Our DFT code, r²SCAN single point, 2 runs (8 atoms): 6 s (32 k-points) and 10 s (128 k-points) on 4 vCPUs (AMD EPYC).", "Our DFT code, r²SCAN single point with band energies, 3 runs (8 atoms, 5×5×5 k-mesh): from 9 s (bands at 2 k-points) to 16 s (bands at 36 k-points) on 4 vCPUs (AMD EPYC), summing to 35 s.", "Our DFT code, HSE06 single point (8 atoms, 54 k-points): 28 s on 16 vCPUs (AMD EPYC).", "Our DFT code, r²SCAN DFPT Γ-point phonons, permittivity and Born charges with their ground state (8 atoms, 128 k-points, 128-point k-mesh for the density and further k-points of its own for the field's response): 70 s on 16 vCPUs (AMD EPYC).", "pydefect, finite-size charge corrections, 7 runs: 2 to 3 s each on 4 vCPUs (AMD EPYC), summing to 18 s.", "Its runs, timed or not, include those on the perfect crystal, and the semilocal search for the defect's structures."]}}